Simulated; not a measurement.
{"what": "Modifying a surface, as before an etch: added Br, on bare Si(111), with adatoms and rest atoms (2×2)", "coverage": "12 Br atoms in the cell, which is 7.8 per nm², or 1 for each (1×1) cell of the unreconstructed face", "series": "The coverage changes, through 2, 4, 6, 8, 12, 16, 18 and 24 in the cell.", "method": "Plane-wave PAW DFT in our DFT code, with a smooth cutoff centred on 570 eV, a Γ-centred 3×3 mesh, a dipole correction, and Gaussian smearing of 0.02 eV, extrapolated to zero. Slabs and gases were relaxed in r²SCAN+rVV10. RPBE, rev-vdW-DF2 and HSE06 are single points on the r²SCAN+rVV10 structures and lattice, and of those only rev-vdW-DF2 has dispersion. The cell keeps the untreated lattice, so a modified layer can be strained. Energies have no zero-point, thermal or spin–orbit terms, and none is a barrier. Each slab's energy had a search for lower electronic states, spin-polarised ones included (a lighter one in HSE06). Each gas is the lowest of a few shapes, in each functional's own lowest spin, which needn't be the measured ground state.", "starting_surface": "H₁₂Si₇₅, over 153.5 Å². The slab was cut from the bulk crystal, with 3 bilayers, adatoms on T4 sites and an H-capped back. The lowest bilayer and its H are held. The (2×2) pattern is a model of the real face's larger 7×7 reconstruction.", "search": "Basin hopping with short anneals, on the learned potentials PET-MAD-XS and PET-MAD-S (1.6), which have no spin, tried 10,967 structures, with the added atoms on the surface, in its bonds and beneath it. From the lowest, 200 more were tried on another learned potential. The lowest structures at a neighbouring coverage (after a further search) and with other added elements were also tried here, first on a learned potential. The surface's own atoms could move, but none was added or lost. A structure didn't count if a molecule had come off, if two like added atoms had bonded, if one lay among the held atoms, or if it stood over 6 Å above the starting top. DFT calculated 18 of them and relaxed 2, with PET-MAD-S choosing the optimiser's steps. The lowest in this cell needn't be the real surface's form, nor one that it can reach.", "known_errors": "This kind's check against measurements passed for structures, and missed for energies and levels. In r²SCAN+rVV10, 25 bond lengths of adatoms on metals, Si and Ge were off by a mean 1.3% (0.03 Å), and the commonest site was right in all 30 layers, though for I on Ni(100) the lowest structure was a rebuilt one, and not the measured overlayer. It overbound H, O, Cl and I on metals by a mean 12% of the bond to the free atom (0.41 eV in 14 cases, against a mark of 8%), and by 28% in the four with a halogen. On those 14, rev-vdW-DF2 erred by 12% and RPBE by 5%. They take the lowest calculated coverage, which can be below the measured one. In r²SCAN+rVV10, eight changes of a work function, ionisation energy or electron affinity were off by a mean 38% (0.51 eV, against a mark of 25%), and 11 of 12 measured signs were right. The largest error was 87% (2.6 eV), for O on diamond, where the search found a rebuilt layer that the real surface needn't have. No binding energy was checked on a semiconductor. Against nine measured enthalpies of reactions among main-group gases, the bare electronic energies were off by a mean 2% (0.16 eV) in r²SCAN+rVV10, 8% in RPBE, 5% in rev-vdW-DF2 and 2% in HSE06. Against four of tungsten's fluorides, which also lack spin–orbit coupling, r²SCAN+rVV10 overbound by a mean 7% (0.9 eV). Removal energies haven't been checked against measurements, and aren't etch rates. They can jump by several eV between coverages, with how well the hole heals. Of about 1,600 whose remaining atoms another calculation also reached, a fifth were over 10% lower with the rest in its lowest known form. RPBE's removal energies can be far below the others'. In one test each on Si, TiN and HfO₂, relaxing the slabs in RPBE at its own volume raised them by 1, 5 and 19% (up to 0.65 eV), which closed under a fifth of that difference. A second search, twice as hard and from another seed, ended over 0.05 eV a cell above or below the first in 3 of 78 plain overlayers, and in 33 of 76 rebuilt layers. Those 33 differed by a median 3% of the mean reaction energy (0.04 eV), and four by over 10%. On the same structures and one k-point, VASP differed from our DFT code by a mean 0.7% in both 173 reaction energies (0.01 eV) and 100 removal energies (0.03 eV). Lower structures can still have been missed. A rebuilt layer's shift of levels depends on the structure that its search ended in, which all the methods share. In 76 such layers a second search moved it by a mean 22% (0.24 eV) in r²SCAN+rVV10, and by up to 2 eV, with a change of sign. It moved 78 plain overlayers' shifts by a mean 4%, and seven of those by 0.05 to 0.5 eV.", "lowest_structure_in_r²SCAN+rVV10": "Back bonds broken in the cell: 10. Added atoms that lie beneath a neighbour: 0. Atoms other than H, N, O, S and halogens that lie over 1.2 Å from the starting places that they best match: 3 Si (up to 5.4 Å). New bonds among the surface's own atoms: 4 Si–Si.", "reaction_energies_eV (negative is downhill)": [{"reaction": "1/2 Br₂(g) → Br(surface)", "mean_from_the_starting_surface": {"r²SCAN+rVV10": -2.34, "RPBE": -1.75, "rev-vdW-DF2": -2.13, "HSE06": -2.13}, "methods_on_its_sign": "they agree", "mean_from_8_to_12_in_the_cell": {"r²SCAN+rVV10": -2.26, "RPBE": -1.51, "rev-vdW-DF2": -2.0, "HSE06": -1.95}}, {"reaction": "Br(g) → Br(surface)", "mean_from_the_starting_surface": {"r²SCAN+rVV10": -3.51, "RPBE": -2.87, "rev-vdW-DF2": -3.37, "HSE06": -3.26}, "methods_on_its_sign": "they agree"}, {"reaction": "HBr(g) → Br(surface) + 1/2 H₂(g)", "mean_from_the_starting_surface": {"r²SCAN+rVV10": -1.82, "RPBE": -1.28, "rev-vdW-DF2": -1.69, "HSE06": -1.58}, "methods_on_its_sign": "they agree"}], "taking_off_an_atom": {"about": "The energy to take one atom of the surface into the gas, alone or with ligands from within 5 Å. PET-MAD-S ranked up to 12 unlike atoms that have enough within that reach, mostly with only their own and the nearest others, and DFT relaxed what the easiest of those left behind. That had no further search, so each value is an upper bound on its reaction's energy in this cell. A lone atom was taken from a modified site. Bonds and moves are net changes, since a like atom can drop into the hole. Only these products were tried.", "from_this_surface": [{"leaves_as": "SiBr(g)", "its_unpaired_electrons_in_r²SCAN+rVV10": 1, "energy_eV": {"r²SCAN+rVV10": 4.56, "RPBE": 3.48, "rev-vdW-DF2": 4.22, "HSE06": 4.14}, "methods_on_the_sign": "they agree", "bonds_cut": {"Si–Si": 3}, "net_bonds_gained_by_the_rest": {"Si–Si": 1}, "its_ligands": "It had 1 of its 1 ligand already.", "atoms_tried": 6, "largest_move_of_the_rest_Å": 2.18}, {"leaves_as": "SiBr₂(g)", "its_unpaired_electrons_in_r²SCAN+rVV10": 0, "energy_eV": {"r²SCAN+rVV10": 3.95, "RPBE": 2.17, "rev-vdW-DF2": 3.29, "HSE06": 3.25}, "methods_on_the_sign": "they agree", "bonds_cut": {"Si–Si": 3, "Si–Br": 1}, "net_bonds_gained_by_the_rest": {"Si–Si": 1, "Si–Br": 1}, "its_ligands": "It had 1 of its 2 ligands, and took 1 from other atoms.", "atoms_tried": 6, "largest_move_of_the_rest_Å": 2.1}, {"leaves_as": "SiBr₄(g)", "its_unpaired_electrons_in_r²SCAN+rVV10": 0, "energy_eV": {"r²SCAN+rVV10": 4.58, "RPBE": 2.51, "rev-vdW-DF2": 4.24, "HSE06": 3.73}, "methods_on_the_sign": "they agree", "bonds_cut": {"Si–Si": 3, "Si–Br": 3}, "net_bonds_gained_by_the_rest": {"Si–Si": 1}, "its_ligands": "It had 1 of its 4 ligands, and took 3 from other atoms.", "atoms_tried": 4, "largest_move_of_the_rest_Å": 2.14}], "from_the_starting_surface": [{"leaves_as": "Si(g)", "its_unpaired_electrons_in_r²SCAN+rVV10": 2, "energy_eV": {"r²SCAN+rVV10": 5.23, "RPBE": 4.85, "rev-vdW-DF2": 5.2, "HSE06": 5.11}, "methods_on_the_sign": "they agree", "bonds_cut": {"Si–Si": 4}, "atoms_tried": 5, "largest_move_of_the_rest_Å": 0.53}]}, "the_modified_layer": {"about": "All in r²SCAN+rVV10, as means over each group. For the surface's own atoms, two numbers are the values before and after the modification. Bonds are judged by distance. A back bond joins two of the starting surface's atoms, other than H and terminal groups, and counts as broken once it's 25% longer or another atom has gone into it. ICOHP (more negative for a stronger covalent bond, and not a bond energy) and the bond order ICOBI come from our DFT code's own, still provisional projection, and compare only between bonds of the same elements. Bader's charges are left out where their basins are in doubt. Löwdin's depend on the projection, and show only trends.", "added_atoms": [{"atoms": "12 Br, bonded to 1 Si", "height_over_those_Å": 2.14, "Bader_charge_e": -0.67, "Löwdin_charge_e": -0.14, "Br–Si": {"length_Å": 2.226, "ICOHP_eV": -6.41, "ICOBI": 0.93}}], "lowest_and_highest_added_atom_over_the_starting_top_Å": [1.04, 2.87], "mean_distance_to_the_nearest_like_added_atom_Å": {"Br": 3.84}, "the_surface's_atoms": [{"atoms": "12 Si, bonded to 1 Br of the added atoms", "rise_Å": 0.22, "Bader_charge_e": [0.01, 0.6], "change_of_Löwdin_charge_e": 0.25, "back_bonds_an_atom": {"before": 3.8, "kept": 2.4, "broken": 1.4, "new": {"Si": 0.6}}, "kept_back_bonds": {"to": "Si", "length_Å": [2.394, 2.346], "ICOHP_eV": [-5.07, -5.54], "ICOBI": [0.891, 0.903]}}], "broken_back_bonds_in_the_cell": 10}, "levels_eV": {"about": "The edges are the highest filled and lowest empty levels on the mesh, from the vacuum over the top face. The whole slab's are often states of its untreated back, so the upper half's take only levels with a third or more of their weight above about the starting slab's middle, and can jump by 1 eV or more as a level crosses that share. They are a thin slab's, which may be surface states, and aren't the bulk's ionisation energy or electron affinity.", "edges": {"r²SCAN+rVV10": {"before": {"whole_slab": [-5.07, -4.35], "upper_half": [-5.07, -4.35]}, "after": {"whole_slab": [-5.7, -4.49], "upper_half": [-5.7, -4.49]}}, "HSE06": {"before": {"whole_slab": [-5.21, -4.15], "upper_half": [-5.21, -4.15]}, "after": {"whole_slab": [-6.0, -4.38], "upper_half": [-6.0, -4.38]}}}, "rise_of_the_vacuum_level_over_the_held_atoms'_potential": {"r²SCAN+rVV10": 0.59, "RPBE": 0.53, "rev-vdW-DF2": 0.58, "HSE06": 0.73}}, "other_structures": {"others_that_r²SCAN+rVV10_relaxed_to_within_0.01_to_0.2_eV_a_cell": 1}, "structure": {"about": "Relaxed in r²SCAN+rVV10, in Cartesian Å, and without its 60 deepest atoms.", "cell": [[13.315, 0.0, 0.0], [-6.657, 11.531, 0.0], [0.0, 0.0, 29.0]], "added": ["Br -0.95 9.33 14.60", "Br 5.71 2.21 14.60", "Br 1.90 0.00 14.60", "Br 2.25 3.79 12.77", "Br 8.81 0.00 12.77", "Br -4.40 7.75 12.77", "Br 5.54 5.71 12.77", "Br 5.60 9.64 12.77", "Br -1.06 1.90 12.77", "Br -1.11 5.82 12.77", "Br 2.17 7.72 12.77", "Br 8.83 3.81 12.77"], "others": ["Si 5.12 1.18 12.74", "Si -1.54 10.36 12.74", "Si -3.58 11.53 12.74", "Si 5.54 1.90 10.57", "Si -1.12 9.63 10.57", "Si 2.24 0.00 10.57", "Si 2.22 3.84 10.54", "Si 8.87 0.00 10.54", "Si -4.43 7.70 10.54", "Si 5.55 5.76 10.54", "Si -1.10 1.92 10.54", "Si -1.11 5.77 10.54", "Si 5.55 9.61 10.54", "Si 2.22 7.69 10.54", "Si 8.87 3.84 10.54", "Si 4.44 3.83 9.78", "Si 4.44 7.69 9.78", "Si 1.12 1.91 9.78", "Si 1.10 9.61 9.78", "Si -2.22 3.85 9.78", "Si -5.54 9.62 9.78", "Si 7.75 1.92 9.78", "Si -2.21 7.70 9.78", "Si 7.77 5.77 9.78", "Si 1.11 5.76 9.78", "Si 11.09 0.00 9.78", "Si 4.44 0.00 9.68"]}, "run_times": ["r²SCAN+rVV10 relaxation of the starting surface in our DFT code, with other functionals' single points (87 atoms): 509 s on 16 vCPUs (AMD EPYC).", "r²SCAN+rVV10 relaxations of a gas in our DFT code, with other functionals' single points, 8 runs (1 to 5 atoms): 29 to 625 s each on 8 vCPUs (AMD EPYC, Intel Xeon).", "r²SCAN+rVV10 relaxations with the treatment undone, in our DFT code (87 atoms): 248 s on 16 vCPUs (AMD EPYC 9755).", "r²SCAN+rVV10 relaxations of the surfaces that products leave behind, in our DFT code, with other functionals' single points (86 atoms): 1,273 s on 16 vCPUs (AMD EPYC).", "HSE06 single points in our DFT code, from r²SCAN+rVV10's states, 2 runs (87 to 99 atoms): 68 to 124 s each on one H100.", "basin hopping on the learned potentials PET-MAD-XS and PET-MAD-S (1.6), 3 runs (99 atoms): 1,924 to 2,443 s each on 16 vCPUs (AMD EPYC, Intel Xeon).", "random changes to structures, with no calculation: 5 s on 4 vCPUs (Intel Xeon).", "relaxations with a learned potential, and not DFT, 4 runs (99 atoms): 1 to 11 s each on one shared H100.", "r²SCAN+rVV10 relaxations of a coverage's candidates in our DFT code, with other functionals' single points (99 atoms): 1,202 s on 16 vCPUs (AMD EPYC).", "r²SCAN+rVV10 relaxations of the surfaces that products leave behind, in our DFT code, with other functionals' single points (97 atoms): 5,198 s on 32 vCPUs (AMD EPYC 9755).", "a look for atoms to remove, on the learned potential PET-MAD-S (1.6): 37 s on 32 vCPUs (AMD EPYC 9755)."]}